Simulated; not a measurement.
{"formula": "SrIrIn3", "space_group": "Imma", "property": "orbital make-up of the electronic states", "method": {"name": "r²SCAN, with Löwdin's projections of the states", "program": "our DFT code", "known_error": "In our tests on 61 crystals, our DFT code and VASP agreed within 0.05 eV on a centre and 1 point on a share nine times in ten, but another choice of orbitals often changes a share by 10 to 60% of itself, and typically moves a centre by 0.1 eV, or by 0.3 for an early metal's d and 0.7 for a metal's p."}, "notes": ["Our DFT code projects the states on free atoms' orbitals, made orthogonal by Löwdin's method, and our own script averages over energy, so counts and shares are approximate.", "A shell's centre is the mean energy of the middle 80% of its filled states, over all its element's atoms, and its marks are the means around their 10% and 90% points. Its count includes its share of the bonds, so a formally empty shell has one too.", "Energies are from the Fermi level, and states are counted down to −12 eV, or −17 for In 5s and In 5p. A shell may have gaps between its marks, so its centre is a mean and needn't be a level. Weight in a distant band can pull a mark far out, and the centre too.", "Densities of states are of both spins, and are converged to about 5%, except beside narrow peaks and in dips. Those at the Fermi level are averaged over about 0.1 eV, so beside a steep edge they take in its tail.", "The rest of the states lies in shells that aren't named, such as most elements' outer s, or in no orbital, as between the atoms. Most metals' empty p shells aren't projected on, so their neighbours' counts and shares take in part of that weight.", "The empty d shell of Sr is projected on for the shares, and not for the counts.", "The d shell of Sr is wide enough to take in part of the neighbours' states, so its weight at the Fermi level can be too high.", "These states are calculated without spin–orbit coupling, which would split In 5p and Ir 5d."], "structure": {"cell": {"a": 7.189, "b": 10.349, "c": 7.35}, "sites": [["Sr", "4e", 0, 0.25, 0.4222], ["Ir", "4a", 0, 0, 0], ["In", "4e", 0, 0.25, 0.9387], ["In", "8g", 0.25, 0.5317, 0.25]], "relaxed_in": "r²SCAN", "starting_structure": "a guess, made by putting other elements into a known structure and scaling its cell"}, "values": {"filled_shells": {"Ir 5d": {"electrons_per_atom": 8.2, "centre_eV": -2.88, "lower_mark_eV": -4.5, "upper_mark_eV": -1.1}, "In 5s": {"electrons_per_atom": 1.2, "centre_eV": -5.92, "lower_mark_eV": -8.3, "upper_mark_eV": -3.3}, "In 5p": {"electrons_per_atom": 2.2, "centre_eV": -2.91, "lower_mark_eV": -6.7, "upper_mark_eV": -0.4}}, "states_at_the_fermi_level_per_eV_per_atom": 0.31, "mean_states_per_eV_per_atom_in_ranges_from_the_fermi_level": {"−1.5 to 0 eV": 0.43, "−0.3 to 0 eV": 0.61, "0 to 0.3 eV": 0.32, "0 to 1.5 eV": 0.48}, "shares_at_the_fermi_level_percent": {"In 5p": 46, "Ir 5d": 29, "Sr 4d": 16, "In 5s": 4, "the rest": 5}, "states_at_the_fermi_level_per_eV_per_atom_of_its_element": {"Sr 4d": 0.25, "Ir 5d": 0.46, "In 5s": 0.019, "In 5p": 0.24}}, "ground_state": {"method": "r²SCAN", "program": "our DFT code", "energy_above_hull_meV_per_atom": 139, "magnetic_order": "none"}, "notes_on_the_results": {"notes": ["Within 1.5 eV of the Fermi level the density of states, per eV and atom and averaged over about 0.1 eV, is highest (0.80) at −0.40 eV. It stays above half of that from −0.68 to −0.08 eV. Within 1.5 eV of the Fermi level it is lowest (0.17) at −0.95 eV.", "The remaining notes are on the crystal's structure and ground state.", "Another structure of this formula, one from Alexandria in space group Pnma, lies 120 meV per atom below the crystal."]}, "run_times": {"this_property": ["Our DFT code, r²SCAN single point with density of states, 2 runs (10 atoms, 7×7×7 k-mesh, 13×13×13 k-mesh for the density of states): 75 to 80 s each on 16 vCPUs (Intel Xeon).", "Of these, the runs added for the analysis of the shells (methods run: r²SCAN) used 20 vCPU-minutes.", "Of these, the runs added for the analysis of the Fermi level (methods run: r²SCAN) used 21 vCPU-minutes.", "A calculation may also rest on runs that weren't added for it."]}}